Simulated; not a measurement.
{"formula": "Ca(VO)2(PO4)2", "space_group": "Fdd2", "property": "band gap and magnetic moments under pressure", "method": {"name": "r²SCAN+U (U = 1 eV on V), from cells of slightly less and more volume with the shape and atoms relaxed, at 0 K", "program": "dft", "known_error": "In our tests of r²SCAN on nine mostly stiff crystals without moments, the gap's dE/d ln V was on average 1.0 eV from the measured one and its dE/dP 7 meV per GPa, though a soft crystal's error per GPa can be many times that, and those tests say nothing of a magnet's slopes."}, "notes": ["The remaining notes are on the crystal's structure and ground state.", "r²SCAN+U can choose the wrong magnetic order, or give one to a crystal that really has none.", "A U can give moments to a compound with one d electron that really has none, as it does the metal SrVO₃, and VO₂, whose ions really pair."], "caution": "The crystal's structure or ground state is in some doubt; see the notes after the results.", "structure": {"cell": {"a": 11.671, "b": 15.824, "c": 7.207}, "sites": [["Ca", "8a", 0, 0, 0], ["V", "16b", 0.1112, 0.1186, 0.6063], ["P", "16b", 0.0004, 0.2077, 0.9951], ["O", "16b", 0.0006, 0.0831, 0.493], ["O", "16b", 0.0116, 0.1481, 0.8286], ["O", "16b", 0.0137, 0.3493, 0.6661], ["O", "16b", 0.1049, 0.2338, 0.4774], ["O", "16b", 0.108, 0.264, 0.012]], "relaxed_in": "r²SCAN+U (U = 1 eV on V)", "starting_structure": "a measured one from the Crystallography Open Database"}, "values": {"gap_slope_with_pressure_meV_per_GPa": -14.7, "gap_slope_with_log_volume_eV": 1.78, "least_direct_gap_slope_with_log_volume_eV": 2.22, "log_moment_slope_with_log_volume": 0.32, "hydrostatic_bulk_modulus_GPa": 121}, "ground_state": {"method": "r²SCAN+U", "program": "dft", "energy_above_hull_meV_per_atom": 0, "band_gap_eV": 1.69, "magnetic_order": "ferromagnetic", "kind_of_order_is_decided_in_this_method": false}, "notes_on_the_results": {"notes": ["With 2% less and more volume (steps of 0.02 in ln V), and the shape and atoms relaxed, in the same magnetic order, the pressure changes by +2.52 and −2.31 GPa, which is a bulk modulus of 121 GPa. Each 1% of volume changes a by 0.50%, b by 0.33% and c by 0.17%.", "The r²SCAN+U gap changes by −38 meV when squeezed and by +33 meV when stretched, so dE/d ln V is 1.78 eV and dE/dP is −14.7 meV per GPa.", "The least direct gap changes by −45 meV when squeezed and by +44 meV when stretched, so its dE/d ln V is 2.22 eV and its dE/dP is −18.3 meV per GPa.", "The integral of the spin density's size, which is 0.18 μB per atom, changes by −0.65% when squeezed and by +0.65% when stretched, so d ln m/d ln V is 0.32. The net moment doesn't change.", "The remaining notes are on the crystal's structure and ground state.", "The magnetic order is undecided, since the lowest states are too close to rank with confidence.", "The gap depends on the order: in r²SCAN+U and on the same k-points, another state, with opposed spins and no net moment, has a gap that is 0.09 eV wider."]}, "run_times": {"this_property": ["r²SCAN+U relaxation in a fixed cell, 6 runs (30 atoms, 135 k-points, spin-polarised): from 51 s (2 steps) to 2.3 min (6 steps) on 16 vCPUs (AMD EPYC), summing to 9.0 min.", "r²SCAN+U single point with band energies, 3 runs (30 atoms, 135 k-points, spin-polarised): from 48 s (bands at 40 k-points) to 57 s (bands at 41 k-points) on 16 vCPUs (AMD EPYC), summing to 2.6 min.", "Together these used 3.1 vCPU-hours."]}}